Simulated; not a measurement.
{"formula": "CaHfO3", "space_group": "P4mm", "property": "electronic permittivity and Born charges", "method": {"name": "HSE06 perturbation theory, with the ions held, on the structure from r²SCAN", "program": "dft", "known_error": "In our tests of HSE06 on 19 crystals without moments, the electronic permittivity was typically 2% from the measured one, and at worst 35% too low."}, "notes": ["The indices and the reflectance, at normal incidence, hold well below the gap and above the vibrations, and the polarisability is by Clausius and Mossotti's relation. A single permittivity is a mean over directions, and the single index and the reflectance follow from the mean electronic permittivity. The principal indices are listed lowest first, and the birefringence is their spread.", "Tensors have x along a and y in the plane of a and b, and a Born tensor is that of the atom at its site's listed position, with a row for each direction of the field. An element's sites are numbered in the structure's order.", "The structure's stability wasn't tested in HSE06.", "The values leave out spin–orbit coupling.", "The remaining notes are on the crystal's structure and ground state.", "The gap in r²SCAN is typically 20 to 30% too narrow, by our tests."], "caution": "The crystal's structure or ground state is in some doubt; see the notes after the results.", "structure": {"cell": {"a": 4.041, "c": 4.233}, "sites": [["Ca", "1a", 0, 0, 0], ["Hf", "1b", 0.5, 0.5, 0.6009], ["O", "1b", 0.5, 0.5, 0.136], ["O", "2c", 0.5, 0, 0.6801]], "relaxed_in": "r²SCAN", "starting_structure": "a guess, made by putting other elements into a known structure and scaling its cell"}, "values": {"electronic_permittivity": 3.67, "refractive_index": 1.92, "principal_refractive_indices": [1.899, 1.925, 1.925], "birefringence": 0.026, "reflectance_below_the_gap": 0.099, "electronic_polarisability_Å3_per_formula_unit": 7.78, "electronic_permittivity_tensor": [[3.71, 0, 0], [0, 3.71, 0], [0, 0, 3.61]], "born_charges_e": [{"site": "Ca", "mean": 2.45, "tensor": [[2.57, 0, 0], [0, 2.57, 0], [0, 0, 2.22]]}, {"site": "Hf", "mean": 5.15, "tensor": [[5.17, 0, 0], [0, 5.17, 0], [0, 0, 5.11]]}, {"site": "O1", "mean": -2.46, "tensor": [[-1.64, 0, 0], [0, -1.64, 0], [0, 0, -4.11]]}, {"site": "O2", "mean": -2.57, "tensor": [[-1.89, 0, 0], [0, -4.21, 0], [0, 0, -1.61]]}]}, "ground_state": {"method": "r²SCAN", "program": "dft", "energy_above_hull_meV_per_atom": 131, "magnetic_order": "none"}, "notes_on_the_results": {"notes": ["The remaining notes are on the crystal's structure and ground state.", "The crystal's relaxation moved far from the starting structure.", "The crystal lies 131 meV per atom above another structure of this formula, one from the Materials Project in space group Pnma."]}, "run_times": {"this_property": ["HSE06 single point (5 atoms, 36 k-points): 4 s on 16 vCPUs (AMD EPYC).", "HSE06 DFPT permittivity and Born charges with their ground state (5 atoms, 36 k-points, further k-points of its own for the field's response): 33 s on 16 vCPUs (Intel Xeon).", "Together these used 9.9 vCPU-minutes."]}}